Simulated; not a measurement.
{"material": "amorphous Sb₁₀Te₉₀", "family": "selector and phase-change alloys", "design": {"base": "Te", "second": "Sb", "second_percent": 10, "third": null, "third_percent": 0, "fourth": null, "fourth_percent": 0}, "nominal_atomic_percent": {"Sb": 10.0, "Te": 90.0}, "method": "One cell of this glass, which learned potentials quenched from the melt and DFT then relaxed. One cell's values scatter about the glass's. The melts were cooled under a load, which was chosen to bring six trial glasses near their measured densities. So fast a quench leaves more disorder than a real glass has, and the composition may really crystallise or unmix. VASP then calculated the cells in r²SCAN+rVV10 at one k-point, without spin. A cell counts as relaxed if no force is over 0.15 eV/Å. A learned potential proposes how the ions follow a strain or a field, and directions in which it slides are pinned. That can leave one cell's modulus a fifth too high. The moduli are Voigt's averages, an upper bound. Neighbours are counted within 0.4 Å of the sum of their covalent radii but not across four-membered rings, and their means are over the atoms. The mean bond length averages each kind of bond's median. The formation energy is from the elements' crystals and molecules, whose runs had their own cutoff and k-meshes, with no correction. The electrons' responses are plain r²SCAN's. The spectrum is of independent electrons on a finer mesh, with the empty bands raised by HSE06's shift. Tauc's line is fitted where α is 100,000 to 400,000 per cm. The index is at 1550 nm, from that spectrum alone. The index leaves out the defects' absorption, below the Tauc gap or under 0.25 eV in r²SCAN. A nearly gapless cell's index can be a fifth from the others'.", "check_against_measurements": {"summary": "Against measurements on chalcogenide films and glasses, this method's mean error, and its root-mean-square error in a change, were: density 3% low and 4% (32 cases, and 1 with no value); Young's modulus 14% low and 20% (32 cases); index 7% high and 11% (18 cases); dielectric constant κ 4% high and 24% (8 cases, and 2 with no value); Tauc gap 22% low and 29% (27 cases). Over amorphous materials of all sorts, they were 1% high and 2% for 50 bond lengths, and 1% high and 13% for 53 coordination numbers. Between like materials the Tauc gap did no better than predicting no change. There were too few cases to judge dielectric constant κ. No formation energy or thermal conductivity was compared.", "properties": {"density": {"bar": "met", "least_change_taken_as_resolved": "10%"}, "Young's modulus": {"bar": "missed, with an error in a change of 20%, against a bar of 13% and 44% for predicting no change", "least_change_taken_as_resolved": "22%"}, "refractive index": {"bar": "missed, with an error in a change of 11%, against a bar of 3.5% and 22% for predicting no change", "least_change_taken_as_resolved": "13%"}, "mean bond length": {"bar": "missed, with an error in a change of 2.7% among films, against a bar of 2% and 22% for predicting no change", "least_change_taken_as_resolved": "4%"}, "mean coordination number": {"bar": "missed, with an error in a change of 13% (15% among films), against a bar of 10% and 69% for predicting no change", "least_change_taken_as_resolved": "17%"}}, "failed": {"Tauc gap, between like materials": "an error in a change of 29%, against a bar of 9% and 24% for predicting no change"}}, "atoms_in_the_cell": {"Sb": 10, "Te": 90}, "density_g_per_cm3": 5.86, "youngs_modulus_gpa": 22.545, "mean_coordination": 2.34, "mean_bond_length_angstrom": 2.864, "formation_energy_ev_per_atom": 0.092, "bulk_modulus_gpa": 17.059, "shear_modulus_gpa": 8.808, "failures": [], "structure_from_the_learned_potential": {"cubic_cell_side_angstrom": 15.127, "positions_angstrom": {"Sb": [[6.363, 12.923, 0.16], [1.486, 10.618, 12.471], [14.961, 1.551, 8.291], [10.693, 13.107, 15.0], [8.981, 4.887, 0.257], [5.431, 12.084, 8.586], [10.928, 9.228, 0.079], [12.085, 13.935, 7.303], [8.757, 10.124, 7.607], [9.956, 6.786, 8.136]], "Te": [[2.933, 9.316, 10.346], [5.926, 9.636, 7.266], [2.321, 8.661, 14.415], [11.257, 4.554, 4.868], [12.901, 2.257, 5.066], [7.182, 4.852, 4.183], [12.67, 6.123, 2.273], [10.142, 9.241, 11.532], [12.308, 0.154, 0.602], [12.335, 5.218, 7.644], [9.158, 1.273, 6.161], [2.501, 14.425, 14.352], [10.279, 14.47, 12.5], [13.396, 7.797, 0.117], [3.253, 2.848, 2.344], [2.651, 11.728, 8.125], [9.497, 7.419, 1.775], [8.982, 14.244, 8.176], [0.395, 7.195, 10.091], [11.648, 3.498, 13.811], [0.415, 1.671, 11.731], [14.284, 9.085, 11.808], [2.544, 12.732, 2.023], [0.656, 0.74, 2.595], [14.206, 3.082, 2.33], [1.87, 5.721, 12.316], [12.065, 1.75, 8.179], [10.258, 3.169, 2.062], [7.389, 7.578, 10.567], [11.463, 2.813, 11.039], [10.295, 7.655, 5.34], [7.151, 1.575, 2.555], [5.723, 4.533, 13.477], [14.182, 4.791, 13.407], [2.101, 5.324, 8.085], [5.448, 10.509, 10.946], [6.972, 8.261, 0.316], [8.847, 12.4, 5.858], [10.788, 6.795, 12.782], [14.878, 9.772, 2.204], [11.454, 10.79, 2.436], [6.314, 1.664, 13.121], [9.196, 5.352, 10.89], [3.173, 1.314, 8.49], [14.778, 14.534, 6.436], [6.377, 5.112, 1.42], [2.844, 13.711, 6.082], [3.095, 3.845, 14.254], [5.938, 1.402, 5.314], [4.605, 10.96, 1.563], [8.674, 1.837, 15.081], [3.266, 2.167, 5.097], [7.56, 13.903, 12.573], [0.032, 11.805, 0.217], [3.483, 7.536, 2.399], [7.181, 2.38, 10.464], [14.532, 10.667, 6.56], [8.703, 10.848, 3.129], [2.678, 0.019, 11.63], [4.786, 7.956, 13.414], [5.536, 4.859, 7.631], [7.86, 10.713, 14.218], [10.909, 0.076, 4.385], [14.927, 6.83, 4.181], [12.517, 12.335, 9.653], [11.919, 11.42, 5.825], [13.653, 7.928, 6.89], [0.204, 2.626, 14.772], [5.335, 10.565, 4.422], [5.097, 6.034, 10.115], [4.207, 6.529, 4.888], [13.612, 14.044, 2.717], [11.728, 8.791, 9.222], [13.977, 14.563, 12.748], [8.562, 11.736, 9.895], [12.757, 11.532, 13.736], [1.957, 7.649, 6.1], [7.517, 7.471, 4.967], [13.459, 4.838, 10.343], [2.624, 3.555, 10.387], [0.164, 3.695, 6.402], [5.871, 0.476, 9.026], [1.46, 5.706, 2.117], [8.186, 13.576, 2.515], [4.793, 0.712, 1.265], [8.175, 4.094, 7.869], [14.952, 13.301, 10.43], [4.239, 12.552, 13.035], [1.019, 11.419, 4.213], [5.447, 13.375, 5.058]]}}, "structure_relaxed_by_dft": {"cubic_cell_side_angstrom": 15.325, "positions_angstrom": {"Sb": [[6.516, 13.202, 0.045], [1.428, 10.849, 12.595], [15.07, 1.502, 8.548], [10.654, 13.311, 15.198], [8.901, 5.371, 0.351], [5.499, 12.316, 8.616], [10.911, 9.298, 0.025], [12.217, 14.11, 7.416], [8.844, 10.254, 7.512], [10.392, 6.865, 8.223]], "Te": [[2.868, 9.523, 10.472], [6.005, 9.818, 7.362], [2.315, 8.979, 14.634], [11.645, 4.632, 5.036], [13.174, 2.247, 5.22], [7.679, 4.735, 4.627], [12.715, 6.186, 2.418], [10.196, 9.374, 11.487], [12.365, 0.104, 0.653], [12.777, 5.282, 7.833], [9.326, 1.337, 6.378], [2.658, 14.619, 14.841], [10.345, 14.666, 12.559], [13.373, 7.798, 0.159], [3.376, 2.655, 2.13], [2.719, 12.123, 8.159], [9.37, 7.793, 1.893], [9.166, 14.422, 8.227], [0.344, 7.41, 10.344], [11.699, 3.404, 13.985], [0.339, 1.488, 12.023], [14.414, 9.29, 12.019], [2.318, 12.677, 1.899], [0.47, 0.51, 2.764], [14.422, 2.915, 2.42], [1.732, 6.017, 12.568], [12.245, 1.86, 8.124], [11.072, 4.006, 1.676], [7.398, 7.527, 10.489], [11.657, 2.762, 11.092], [10.788, 7.686, 5.48], [7.527, 1.496, 2.277], [5.736, 4.887, 14.054], [14.186, 4.725, 13.757], [2.003, 5.258, 8.389], [5.353, 10.832, 11.061], [6.859, 8.668, 15.324], [8.996, 12.488, 5.709], [10.769, 6.928, 12.85], [14.928, 9.708, 2.37], [11.286, 11.165, 2.233], [6.46, 2.207, 13.475], [9.262, 5.406, 10.966], [3.334, 1.151, 9.128], [15.005, 14.638, 6.745], [6.62, 4.858, 1.956], [2.839, 13.923, 5.946], [3.039, 3.954, 14.536], [6.326, 1.495, 5.109], [4.641, 11.144, 1.607], [8.797, 2.084, 14.945], [3.585, 1.86, 4.902], [7.62, 14.275, 12.735], [15.086, 11.743, 0.299], [3.545, 7.604, 2.241], [7.306, 2.606, 10.46], [14.735, 10.831, 6.712], [8.704, 10.858, 3.31], [2.74, 0.029, 11.735], [4.701, 8.132, 13.534], [5.294, 4.851, 7.781], [7.96, 10.998, 14.232], [11.04, 0.138, 4.511], [0.097, 6.569, 4.25], [12.577, 12.66, 9.912], [12.249, 11.618, 5.827], [14.188, 8.066, 7.069], [0.226, 2.625, 14.908], [5.304, 10.809, 4.395], [5.084, 5.997, 10.308], [4.4, 6.572, 4.702], [13.517, 14.18, 2.889], [11.98, 8.917, 9.348], [14.308, 14.455, 13.073], [8.788, 11.811, 9.83], [12.737, 11.691, 13.927], [2.132, 7.549, 5.988], [8.0, 7.405, 5.257], [13.592, 4.744, 10.593], [2.439, 3.84, 10.842], [0.427, 3.472, 6.593], [6.025, 0.437, 9.257], [1.626, 5.647, 2.017], [8.221, 14.022, 2.406], [4.807, 0.472, 1.003], [7.985, 4.083, 8.037], [15.116, 13.436, 10.576], [4.279, 12.718, 13.144], [1.09, 11.275, 4.198], [5.452, 13.58, 4.907]]}}, "run_times": ["melt and quench on a learned NEP in LAMMPS, and an anneal on PET-MAD-S 1.6, 6 runs (100 atoms): 947 to 1,187 s each on 4 vCPUs (AMD EPYC).", "r²SCAN+rVV10 relaxation in VASP, 6 runs (100 atoms): 1,320 to 3,605 s each on 16 vCPUs (AMD EPYC, Intel Xeon).", "r²SCAN response to a field in VASP, with no result, 3 runs: 114 to 196 s each on 16 vCPUs (AMD EPYC).", "r²SCAN+rVV10 elastic constants in VASP, 5 runs (100 atoms): 1,411 to 2,964 s each on 16 vCPUs (AMD EPYC).", "HSE06 levels in VASP, 4 runs (100 atoms): 189 to 298 s each on 16 vCPUs (AMD EPYC, Intel Xeon).", "r²SCAN optical spectrum in VASP, 4 runs (100 atoms): 627 to 1,145 s each on 16 vCPUs (AMD EPYC, Intel Xeon).", "r²SCAN response to a field in VASP (100 atoms): 12,701 s on 16 vCPUs (AMD EPYC).", "r²SCAN+rVV10 force constants in VASP (100 atoms): 1,009 s on 16 vCPUs (AMD EPYC)."]}